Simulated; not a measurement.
{"formula": "CaLa4Co2", "space_group": "P-1", "property": "orbital make-up of the electronic states", "method": {"name": "r²SCAN, with Löwdin's projections of the states", "program": "our DFT code", "known_error": "In our tests on 61 crystals, our DFT code and VASP agreed within 0.05 eV on a centre and 1 point on a share nine times in ten, but another choice of orbitals often changes a share by 10 to 60% of itself, and typically moves a centre by 0.1 eV, or by 0.3 for an early metal's d and 0.7 for a metal's p."}, "notes": ["Our DFT code projects the states on free atoms' orbitals, made orthogonal by Löwdin's method, and our own script averages over energy, so counts and shares are approximate.", "A shell's centre is the mean energy of the middle 80% of its filled states, over all its element's atoms, and its marks are the means around their 10% and 90% points. Its count includes its share of the bonds, so a formally empty shell has one too.", "Energies are from the Fermi level, and states are counted down to −12 eV, or −17 for La 5d. A shell may have gaps between its marks, so its centre is a mean and needn't be a level. Weight in a distant band can pull a mark far out, and the centre too.", "Densities of states are of both spins, and are converged to about 5%, except beside narrow peaks and in dips. Those at the Fermi level are averaged over about 0.1 eV, so beside a steep edge they take in its tail.", "The rest of the states lies in shells that aren't named, such as most elements' outer s, or in no orbital, as between the atoms. Most metals' empty p shells aren't projected on, so their neighbours' counts and shares take in part of that weight.", "The empty d shell of Ca is projected on for the shares, and not for the counts.", "The d shells of Ca and La are wide enough to take in part of the neighbours' states, so their weight in the filled states and at the Fermi level can be too high.", "The f shell of La is empty in the free atom, so its count is mixed in from other states, and its weight in the filled states and at the Fermi level depends much on the projection.", "The remaining notes are on the crystal's structure and ground state.", "r²SCAN puts the magnetic metals Cr, Fe and Co too low in energy beside many of their compounds, so one that has been made can seem unstable, most of all where that element is among its competing phases.", "r²SCAN can give a metal moments that are too large, or that the real one lacks, and can choose the wrong order."], "values": {"filled_shells": {"La 5d": {"electrons_per_atom": 2.4, "centre_eV": -1.49, "lower_mark_eV": -2.8, "upper_mark_eV": -0.3}, "La 4f": {"electrons_per_atom": 0.2, "centre_eV": -1.4, "lower_mark_eV": -2.5, "upper_mark_eV": -0.3}, "Co 3d": {"electrons_per_atom": 7.9, "centre_eV": -1.73, "lower_mark_eV": -2.5, "upper_mark_eV": -0.9}}, "states_at_the_fermi_level_per_eV_per_atom": 0.79, "mean_states_per_eV_per_atom_in_ranges_from_the_fermi_level": {"−1.5 to 0 eV": 1.27, "−0.3 to 0 eV": 0.84, "0 to 0.3 eV": 0.92, "0 to 1.5 eV": 1.3}, "shares_at_the_fermi_level_percent": {"La 5d": 52, "Co 3d": 12, "Ca 3d": 11, "La 4f": 4, "the rest": 21}, "states_at_the_fermi_level_per_eV_per_atom_of_its_element": {"Ca 3d": 0.61, "La 5d": 0.71, "La 4f": 0.061, "Co 3d": 0.33}}, "structure": {"cell": {"a": 3.957, "b": 6.163, "c": 9.727, "alpha": 99.73, "beta": 98.96, "gamma": 92.15}, "sites": [["Ca", "1a", 0, 0, 0], ["La", "2i", 0.262, 0.8826, 0.6289], ["La", "2i", 0.2718, 0.5585, 0.2713], ["Co", "2i", 0.2426, 0.3525, 0.5385]], "relaxed_in": "r²SCAN", "starting_structure": "a calculated one from the Alexandria database"}, "ground_state": {"method": "r²SCAN", "program": "our DFT code", "energy_above_hull_meV_per_atom": 108, "magnetic_order": "antiferromagnetic"}, "notes_on_the_results": {"notes": ["Within 1.5 eV of the Fermi level the density of states, per eV and atom and averaged over about 0.1 eV, is highest (2.13) at the lower end of that range. Within 1.5 eV of the Fermi level it is lowest (0.78) at +0.05 eV.", "The remaining notes are on the crystal's structure and ground state.", "The crystal's relaxation began in space group C2/m with 7 atoms in the primitive cell, and didn't keep that symmetry."]}, "run_times": {"this_property": ["Our DFT code, r²SCAN single point with density of states, with its SCF unconverged, 2 runs (14 atoms, 144 k-points, 700-point k-mesh for the density of states, spin-polarised): 4.2 to 4.4 min each on 16 vCPUs (AMD EPYC).", "Our DFT code, r²SCAN single point with density of states, 2 runs (14 atoms, 144 k-points, 700-point k-mesh for the density of states, spin-polarised): 6.5 min each on 32 vCPUs (AMD EPYC).", "Together these used 9.2 vCPU-hours.", "Of these, the runs added for the analysis of the shells (methods run: r²SCAN) used 4.6 vCPU-hours.", "Of these, the runs added for the analysis of the Fermi level (methods run: r²SCAN) used 4.6 vCPU-hours.", "A calculation may also rest on runs that weren't added for it."]}}